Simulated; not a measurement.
{"material": "PbTiO₃/K₀.₅Ag₀.₅NbO₃ on PbTiO₃(001)", "family": "junctions of perovskite oxides", "design": {"substrate": "PbTiO3", "face": "001", "first": "PbTiO3", "second": "K0.5Ag0.5NbO3"}, "junction": "PbTiO₃/K₀.₅Ag₀.₅NbO₃ on PbTiO₃(001)", "structure": "perovskite", "substrate": "PbTiO₃", "face": "(001)", "method": {"program": "dft", "version": "0.2.0 for most permittivities and relaxations of superlattices", "settings": "PAW at 520 eV. Each layer is relaxed in r²SCAN as a strained bulk crystal. Its band edges are those of a dielectric-dependent hybrid, which is PBE0 with its share of exact exchange set once to the inverse of the layer's electronic permittivity in r²SCAN. r²SCAN adds the shifts from a finer k-mesh and from spin–orbit coupling. The potentials at the atoms of an r²SCAN superlattice line up the two layers, whose middles are held while the interfaces relax, and the barriers are the mean of its two interfaces'."}, "check_against_measurements": {"summary": "The barrier for holes was compared with five measured junctions (Schafranek et al., 2011; Treske et al., 2015; Baniecki et al., 2017; Kim et al., 2019; Hoffmann et al., 2026), which are too few for a verdict. Two of the five are photoemission values that their authors think 0.3 and 0.4 eV too small, and two more junctions were left out since laboratories disagree. Its mean error was 0.58 eV in a value, more than the measured values' mean size of 0.34 eV, and 0.43 eV in a change between two junctions, which beats predicting no change (0.73 eV) only through one of the five. Two barriers calculated as 1.1 eV were measured as 0.16 and 0.30 eV, and one calculated as −0.54 eV as 0.15 eV. HSE06, which hadn't been chosen beforehand, did better on the same five, with 0.37 eV in a value and 0.16 eV in a change. The barrier for electrons did worse than predicting no change, with a mean error of 1.2 eV on six junctions, whose values were derived from valence offsets and gaps, or from tunnelling fits that their authors call underestimates (Kim et al., 2017 and 2019; Cho et al., 2021). Alloys and the gaps are unchecked.", "properties": {"barrier for holes": {"bar": "missed, with too few cases, an error in a change of 0.43 eV, against a bar of 0.35 and 0.73 for predicting no change, and an error in a value of 0.58 eV, against a bar of 0.17", "least_change_taken_as_resolved": "0.75 eV"}}, "failed": {"barrier for electrons": "an error in a change of 0.83 eV, against a bar of 0.13 and 0.27 for predicting no change"}}, "warnings": "An alloy is one small ordered cell, the interfaces are undoped, and the atoms don't vibrate. Whether a layer could be grown, or would relax its strain, separate or take another structure, is untested. Each bulk layer keeps a centre of inversion, so a ferroelectric is calculated unpolarised. The superlattice's free planes can polarise. In five junctions with a titanate, barring their moves in the plane changed the r²SCAN line-up by up to 0.05 eV. Relaxed in the DFT code's r²SCAN, eleven alloys' lattice constants lay from 0.1% below to 0.8% above the interpolated ones, so an alloy's strains can be out by that much. Two B cations in equal amounts are in rock-salt order, whose gap may be far from a random alloy's. The layers share an AO plane at one interface and a BO₂ plane at the other, and the barriers are the mean of the two. Those planes leave no charge even where the cations' valences differ, so any electron gas is left out.", "definitions": "The barrier for electrons is the second layer's conduction edge less the first's, and that for holes is the first's valence edge less the second's. Of the four methods, the last is the result, and the only one that the check against measurements speaks of. The substrate only sets the lattice in the plane. Strain is positive under tension, against a lattice that in an alloy is interpolated linearly between calculated ones.", "barriers_from_the_first_layer_into_the_second_eV": {"r²SCAN": {"electrons": -0.399, "holes": 0.326}, "HSE06": {"electrons": -0.627, "holes": 0.731}, "dielectric-dependent hybrid": {"electrons": -0.454, "holes": 0.702}, "that hybrid with spin–orbit coupling": {"electrons": -0.417, "holes": 0.653}}, "calculated_alignment": "staggered (type II)", "layers": [{"material": "PbTiO₃", "is_an_ordered_model_of_an_alloy": false, "strains_along_the_cell_vectors_in_the_plane_percent": [0.0, 0.0], "principal_strains_in_the_plane_percent": [-0.0, -0.0], "strain_along_the_growth_percent": -0.04, "mean_bonds_A": {"Ti–O": 1.969}, "mean_B_O_B_angles_degrees": {"in the plane": 175.1, "across the plane": 173.2}, "electronic_permittivity_r2scan": 7.59, "share_of_exact_exchange": 0.132, "orbitals_of_the_edges_r2scan": {"valence": {"O 2p": 0.735, "Pb 6s": 0.264}, "conduction": {"Ti 3d": 0.999}}, "gap_eV": {"r²SCAN": 1.869, "HSE06": 2.681, "dielectric-dependent hybrid": 2.5, "that hybrid with spin–orbit coupling": 2.467}, "structure_before_relaxing_A": {"symbols": ["O", "O", "O", "O", "O", "O", "O", "O", "O", "O", "O", "O", "Ti", "Ti", "Ti", "Ti", "Pb", "Pb", "Pb", "Pb"], "cell": [[5.564, 0.0, 0.0], [0.0, 5.564, 0.0], [0.0, 0.0, 7.869]], "positions": [[1.2519, 1.5301, -0.196717], [4.0339, 1.2519, 0.196717], [1.5301, 4.3121, -0.196717], [4.3121, 4.0339, 0.196717], [0.278211, 0.0, 1.96725], [2.503789, 2.782, 1.96725], [1.2519, 1.5301, 4.131217], [4.0339, 1.2519, 3.737783], [1.5301, 4.3121, 4.131217], [4.3121, 4.0339, 3.737783], [-0.278211, 0.0, 5.90175], [3.060211, 2.782, 5.90175], [0.0, 0.0, 0.0], [2.782, 2.782, 0.0], [0.0, 0.0, 3.9345], [2.782, 2.782, 3.9345], [2.782, 0.0, 1.96725], [0.0, 2.782, 1.96725], [2.782, 0.0, 5.90175], [0.0, 2.782, 5.90175]]}, "structure_after_relaxing_A": {"symbols": ["O", "O", "O", "O", "O", "O", "O", "O", "O", "O", "O", "O", "Ti", "Ti", "Ti", "Ti", "Pb", "Pb", "Pb", "Pb"], "cell": [[5.564, 0.0, 0.0], [0.0, 5.564, 0.0], [0.0, 0.0, 7.865504]], "positions": [[1.386644, 1.395378, 7.780727], [4.168644, 1.386622, 0.084777], [1.395356, 4.177378, 7.780727], [4.177356, 4.168622, 0.084777], [0.11745, 0.000307, 1.966376], [2.66455, 2.782307, 1.966376], [1.386644, 1.395378, 4.017528], [4.168644, 1.386622, 3.847975], [1.395356, 4.177378, 4.017528], [4.177356, 4.168622, 3.847975], [5.44655, -0.000307, 5.899128], [2.89945, 2.781693, 5.899128], [-0.0, 0.0, 0.0], [2.782, 2.782, 0.0], [-0.0, 0.0, 3.932752], [2.782, 2.782, 3.932752], [2.786169, -0.000458, 1.966376], [-0.004169, 2.781542, 1.966376], [2.777831, 0.000458, 5.899128], [0.004169, 2.782458, 5.899128]]}}, {"material": "K₀.₅Ag₀.₅NbO₃", "is_an_ordered_model_of_an_alloy": true, "strains_along_the_cell_vectors_in_the_plane_percent": [-0.7, -0.7], "principal_strains_in_the_plane_percent": [-0.7, -0.7], "strain_along_the_growth_percent": 0.65, "mean_bonds_A": {"Nb–O": 1.985}, "mean_B_O_B_angles_degrees": {"in the plane": 169.1, "across the plane": 170.0}, "electronic_permittivity_r2scan": 6.26, "share_of_exact_exchange": 0.16, "orbitals_of_the_edges_r2scan": {"valence": {"O 2p": 0.476, "Ag 4d": 0.523}, "conduction": {"Nb 4d": 1.0}}, "gap_eV": {"r²SCAN": 1.797, "HSE06": 2.785, "dielectric-dependent hybrid": 2.749, "that hybrid with spin–orbit coupling": 2.703}, "structure_before_relaxing_A": {"symbols": ["O", "O", "O", "O", "O", "O", "O", "O", "O", "O", "O", "O", "Nb", "Nb", "Nb", "Nb", "K", "Ag", "K", "Ag"], "cell": [[5.564, 0.0, 0.0], [0.0, 5.564, 0.0], [0.0, 0.0, 7.957279]], "positions": [[1.2519, 1.5301, -0.198928], [4.0339, 1.2519, 0.198928], [1.5301, 4.3121, -0.198928], [4.3121, 4.0339, 0.198928], [0.278206, 0.0, 1.98932], [2.503794, 2.782, 1.98932], [1.2519, 1.5301, 4.177567], [4.0339, 1.2519, 3.779711], [1.5301, 4.3121, 4.177567], [4.3121, 4.0339, 3.779711], [-0.278206, 0.0, 5.967959], [3.060206, 2.782, 5.967959], [0.0, 0.0, 0.0], [2.782, 2.782, 0.0], [0.0, 0.0, 3.978639], [2.782, 2.782, 3.978639], [2.782, 0.0, 1.98932], [0.0, 2.782, 1.98932], [2.782, 0.0, 5.967959], [0.0, 2.782, 5.967959]]}, "structure_after_relaxing_A": {"symbols": ["O", "O", "O", "O", "O", "O", "O", "O", "O", "O", "O", "O", "Nb", "Nb", "Nb", "Nb", "K", "Ag", "K", "Ag"], "cell": [[5.564, 0.0, 0.0], [0.0, 5.564, 0.0], [0.0, 0.0, 7.975871]], "positions": [[1.287891, 1.494104, 7.798457], [4.069431, 1.287439, 9.7e-05], [1.494569, 4.276561, 7.975773], [4.276109, 4.069896, 0.177413], [0.091686, 0.147582, 1.993968], [2.63444, 2.690283, 1.993968], [1.287891, 1.494104, 4.165349], [4.069431, 1.287439, 3.987838], [1.494569, 4.276561, 3.988033], [4.276109, 4.069896, 3.810522], [5.472314, -0.147582, 5.981903], [2.92956, 2.873717, 5.981903], [0.0, 0.0, 0.0], [2.782, 2.782, 0.0], [0.0, 0.0, 3.987935], [2.782, 2.782, 3.987935], [2.799109, -0.017162, 1.993968], [0.011923, 2.770154, 1.993968], [2.764891, 0.017162, 5.981903], [-0.011923, 2.793846, 5.981903]]}}], "superlattice": {"thicknesses_A": {"K₀.₅Ag₀.₅NbO₃": 21.9, "PbTiO₃": 25.6}, "atoms_held": [1, 3, 6, 8, 11, 14, 17, 20, 23, 26, 29, 31, 34, 36, 39, 42, 45, 48, 51, 53, 56, 59, 63, 66, 70, 73, 76, 79, 82, 85, 89, 92, 95, 98, 102, 105, 108, 111, 115, 118], "structure_before_relaxing_A": {"symbols": ["O", "O", "O", "O", "O", "O", "O", "O", "O", "O", "O", "O", "O", "O", "O", "O", "O", "O", "O", "O", "O", "O", "O", "O", "O", "O", "O", "O", "O", "O", "O", "O", "O", "Nb", "Nb", "Nb", "Nb", "Nb", "Nb", "Nb", "Nb", "Nb", "Nb", "Nb", "K", "K", "K", "Ag", "Ag", "Ag", "K", "K", "Ag", "Ag", "Ag", "O", "O", "O", "O", "O", "O", "O", "O", "O", "O", "O", "O", "O", "O", "O", "O", "O", "O", "O", "O", "O", "O", "O", "O", "O", "O", "O", "O", "O", "O", "O", "O", "O", "O", "O", "O", "O", "O", "O", "Ti", "Ti", "Ti", "Ti", "Ti", "Ti", "Ti", "Ti", "Ti", "Ti", "Ti", "Ti", "Ti", "Pb", "Pb", "Pb", "Pb", "Pb", "Pb", "Pb", "Pb", "Pb", "Pb", "Pb", "Pb", "Pb"], "cell": [[5.564, 0.0, 0.0], [0.0, 5.564, 0.0], [0.0, 0.0, 47.496533]], "positions": [[1.287891, 1.494104, 47.319119], [1.287891, 1.494104, 7.798457], [1.287891, 1.494104, 15.774328], [4.069431, 1.287439, 7.975968], [4.069431, 1.287439, 15.951839], [1.494569, 4.276561, 47.496435], [1.494569, 4.276561, 7.975773], [1.494569, 4.276561, 15.951644], [4.276109, 4.069896, 8.153284], [4.276109, 4.069896, 16.129155], [0.091686, 0.147582, 1.993968], [0.091686, 0.147582, 9.969839], [0.091686, 0.147582, 17.94571], [2.63444, 2.690283, 1.993968], [2.63444, 2.690283, 9.969839], [2.63444, 2.690283, 17.94571], [1.287891, 1.494104, 4.165349], [1.287891, 1.494104, 12.14122], [1.287891, 1.494104, 20.117091], [4.069431, 1.287439, 3.987838], [4.069431, 1.287439, 11.963709], [4.069431, 1.287439, 19.93958], [1.494569, 4.276561, 3.988033], [1.494569, 4.276561, 11.963904], [1.494569, 4.276561, 19.939775], [4.276109, 4.069896, 3.810522], [4.276109, 4.069896, 11.786393], [4.276109, 4.069896, 19.762264], [5.472314, 5.416418, 5.981903], [5.472314, 5.416418, 13.957774], [2.92956, 2.873717, 5.981903], [2.92956, 2.873717, 13.957774], [2.92956, 2.873717, 21.933645], [0.0, 0.0, 0.0], [0.0, 0.0, 7.975871], [0.0, 0.0, 15.951742], [2.782, 2.782, 7.975871], [2.782, 2.782, 15.951742], [0.0, 0.0, 3.987935], [0.0, 0.0, 11.963806], [0.0, 0.0, 19.939677], [2.782, 2.782, 3.987935], [2.782, 2.782, 11.963806], [2.782, 2.782, 19.939677], [2.799109, 5.546838, 1.993968], [2.799109, 5.546838, 9.969839], [2.799109, 5.546838, 17.94571], [0.011923, 2.770154, 1.993968], [0.011923, 2.770154, 9.969839], [0.011923, 2.770154, 17.94571], [2.764891, 0.017162, 5.981903], [2.764891, 0.017162, 13.957774], [5.552077, 2.793846, 5.981903], [5.552077, 2.793846, 13.957774], [5.552077, 2.793846, 21.933645], [1.386644, 1.395378, 23.815244], [1.386644, 1.395378, 31.680748], [1.386644, 1.395378, 39.546252], [4.168644, 1.386622, 23.984798], [4.168644, 1.386622, 31.850302], [4.168644, 1.386622, 39.715806], [4.168644, 1.386622, 0.084777], [1.395356, 4.177378, 23.815244], [1.395356, 4.177378, 31.680748], [1.395356, 4.177378, 39.546252], [4.177356, 4.168622, 23.984798], [4.177356, 4.168622, 31.850302], [4.177356, 4.168622, 39.715806], [4.177356, 4.168622, 0.084777], [0.11745, 0.000307, 25.866397], [0.11745, 0.000307, 33.731901], [0.11745, 0.000307, 41.597405], [2.66455, 2.782307, 25.866397], [2.66455, 2.782307, 33.731901], [2.66455, 2.782307, 41.597405], [1.386644, 1.395378, 27.917549], [1.386644, 1.395378, 35.783053], [1.386644, 1.395378, 43.648557], [4.168644, 1.386622, 27.747996], [4.168644, 1.386622, 35.6135], [4.168644, 1.386622, 43.479004], [1.395356, 4.177378, 27.917549], [1.395356, 4.177378, 35.783053], [1.395356, 4.177378, 43.648557], [4.177356, 4.168622, 27.747996], [4.177356, 4.168622, 35.6135], [4.177356, 4.168622, 43.479004], [5.44655, 5.563693, 21.933645], [5.44655, 5.563693, 29.799149], [5.44655, 5.563693, 37.664653], [5.44655, 5.563693, 45.530157], [2.89945, 2.781693, 29.799149], [2.89945, 2.781693, 37.664653], [2.89945, 2.781693, 45.530157], [0.0, 0.0, 23.900021], [0.0, 0.0, 31.765525], [0.0, 0.0, 39.631029], [2.782, 2.782, 23.900021], [2.782, 2.782, 31.765525], [2.782, 2.782, 39.631029], [2.782, 2.782, 0.0], [0.0, 0.0, 27.832773], [0.0, 0.0, 35.698277], [0.0, 0.0, 43.563781], [2.782, 2.782, 27.832773], [2.782, 2.782, 35.698277], [2.782, 2.782, 43.563781], [2.786169, 5.563542, 25.866397], [2.786169, 5.563542, 33.731901], [2.786169, 5.563542, 41.597405], [5.559831, 2.781542, 25.866397], [5.559831, 2.781542, 33.731901], [5.559831, 2.781542, 41.597405], [2.777831, 0.000458, 21.933645], [2.777831, 0.000458, 29.799149], [2.777831, 0.000458, 37.664653], [2.777831, 0.000458, 45.530157], [0.004169, 2.782458, 29.799149], [0.004169, 2.782458, 37.664653], [0.004169, 2.782458, 45.530157]]}, "structure_after_relaxing_A": {"symbols": ["O", "O", "O", "O", "O", "O", "O", "O", "O", "O", "O", "O", "O", "O", "O", "O", "O", "O", "O", "O", "O", "O", "O", "O", "O", "O", "O", "O", "O", "O", "O", "O", "O", "Nb", "Nb", "Nb", "Nb", "Nb", "Nb", "Nb", "Nb", "Nb", "Nb", "Nb", "K", "K", "K", "Ag", "Ag", "Ag", "K", "K", "Ag", "Ag", "Ag", "O", "O", "O", "O", "O", "O", "O", "O", "O", "O", "O", "O", "O", "O", "O", "O", "O", "O", "O", "O", "O", "O", "O", "O", "O", "O", "O", "O", "O", "O", "O", "O", "O", "O", "O", "O", "O", "O", "O", "Ti", "Ti", "Ti", "Ti", "Ti", "Ti", "Ti", "Ti", "Ti", "Ti", "Ti", "Ti", "Ti", "Pb", "Pb", "Pb", "Pb", "Pb", "Pb", "Pb", "Pb", "Pb", "Pb", "Pb", "Pb", "Pb"], "cell": [[5.564, 0.0, 0.0], [0.0, 5.564, 0.0], [0.0, 0.0, 47.496533]], "positions": [[1.414695, 1.427266, 47.381641], [1.287891, 1.494104, 7.798457], [1.239736, 1.533568, 15.743722], [4.069431, 1.287439, 7.975968], [4.02003, 1.261878, 15.95641], [1.418891, 4.211762, 47.451858], [1.494569, 4.276561, 7.975773], [1.478856, 4.290869, 15.95086], [4.276109, 4.069896, 8.153284], [4.261987, 4.072385, 16.131541], [0.082635, 0.124768, 2.015506], [0.091686, 0.147582, 9.969839], [0.104511, 0.190545, 17.940796], [2.626262, 2.724042, 2.011604], [2.63444, 2.690283, 9.969839], [2.592835, 2.696414, 17.938461], [1.228013, 1.538043, 4.176527], [1.287891, 1.494104, 12.14122], [1.21267, 1.589379, 20.125758], [4.016277, 1.245899, 3.980998], [4.069431, 1.287439, 11.963709], [4.000096, 1.239956, 19.934373], [1.49456, 4.305276, 4.004128], [1.494569, 4.276561, 11.963904], [1.601717, 4.397129, 19.969377], [4.283487, 4.057676, 3.827585], [4.276109, 4.069896, 11.786393], [4.348863, 4.021315, 19.708754], [5.463165, 5.41612, 5.99182], [5.472314, 5.416418, 13.957774], [2.916496, 2.868359, 5.986622], [2.92956, 2.873717, 13.957774], [2.942386, 2.948143, 21.897286], [5.57121, 5.467072, 0.094344], [0.0, 0.0, 7.975871], [0.096044, 0.00685, 15.943928], [2.782, 2.782, 7.975871], [2.880704, 2.763662, 15.956657], [0.101961, 0.005471, 4.040164], [0.0, 0.0, 11.963806], [0.011015, 5.443195, 19.924406], [2.895954, 2.765668, 3.962349], [2.782, 2.782, 11.963806], [2.756235, 2.66107, 19.940093], [2.814322, 5.527007, 1.976221], [2.799109, 5.546838, 9.969839], [2.833328, 5.506882, 17.926079], [0.051439, 2.754303, 1.967132], [0.011923, 2.770154, 9.969839], [0.024467, 2.739041, 17.929432], [2.786533, 0.012558, 5.996195], [2.764891, 0.017162, 13.957774], [0.015906, 2.805365, 5.998685], [5.552077, 2.793846, 13.957774], [5.518741, 2.693981, 22.044445], [1.347212, 1.488092, 23.767777], [1.386644, 1.395378, 31.680748], [1.373943, 1.462038, 39.552268], [4.138683, 1.412602, 23.93001], [4.168644, 1.386622, 31.850302], [4.187312, 1.451877, 39.690611], [4.205059, 1.477638, 0.03132], [1.439166, 4.283225, 23.862017], [1.395356, 4.177378, 31.680748], [1.408554, 4.246573, 39.554827], [4.161085, 4.23768, 24.00022], [4.177356, 4.168622, 31.850302], [4.165033, 4.234311, 39.692325], [4.15934, 4.215639, 0.075305], [0.091661, 0.117109, 25.852149], [0.11745, 0.000307, 33.731901], [0.085507, 0.101809, 41.598144], [2.682178, 2.84851, 25.848304], [2.66455, 2.782307, 33.731901], [2.699975, 2.879356, 41.595885], [1.371249, 1.464861, 27.905917], [1.386644, 1.395378, 35.783053], [1.376738, 1.464533, 43.626242], [4.192171, 1.464836, 27.77146], [4.168644, 1.386622, 35.6135], [4.204179, 1.476731, 43.520333], [1.406189, 4.245871, 27.885585], [1.395356, 4.177378, 35.783053], [1.413156, 4.25497, 43.612445], [4.153651, 4.244338, 27.753298], [4.177356, 4.168622, 35.6135], [4.152958, 4.260659, 43.502788], [5.444053, 5.46518, 21.890397], [5.459242, 0.063501, 29.793355], [5.44655, 5.563693, 37.664653], [5.480406, 0.081654, 45.533001], [2.883412, 2.85572, 29.793701], [2.89945, 2.781693, 37.664653], [2.871767, 2.898196, 45.52812], [5.555455, 5.442053, 23.883779], [0.0, 0.0, 31.765525], [5.558046, 5.468064, 39.6172], [2.773996, 2.651453, 23.886226], [2.782, 2.782, 31.765525], [2.787867, 2.682481, 39.633881], [2.778714, 2.658776, 0.082293], [5.559947, 5.444631, 27.826958], [0.0, 0.0, 35.698277], [5.56444, 5.445645, 43.547515], [2.785085, 2.655421, 27.83019], [2.782, 2.782, 35.698277], [2.779574, 2.659402, 43.593818], [2.773658, 5.330225, 25.872203], [2.786169, 5.563542, 33.731901], [2.774158, 5.33484, 41.59105], [5.57078, 2.554041, 25.827635], [5.559831, 2.781542, 33.731901], [5.569856, 2.563129, 41.594116], [2.787819, 5.41172, 22.083519], [2.779932, 5.399076, 29.80434], [2.777831, 0.000458, 37.664653], [2.788354, 5.338012, 45.501259], [0.004445, 2.618351, 29.79525], [0.004169, 2.782458, 37.664653], [5.538887, 2.567422, 45.528374]]}}, "run_times": ["r²SCAN relaxation of a strained layer in the DFT code, 4 runs (20 atoms): 33 to 67 s each on 16 vCPUs (AMD EPYC, Intel Xeon).", "r²SCAN bands and permittivity of a strained layer in the DFT code, 2 runs (20 atoms): 102 to 122 s each on 16 vCPUs (Intel Xeon).", "r²SCAN, HSE06, dielectric-dependent hybrid and spin–orbit levels of a strained layer in the DFT code, 2 runs (20 atoms): 115 to 184 s each on 16 vCPUs (AMD EPYC, Intel Xeon).", "r²SCAN relaxation of the superlattice (120 atoms): 383 s on 16 vCPUs (Intel Xeon).", "r²SCAN relaxation of the superlattice (120 atoms): 425 s on 16 vCPUs (Intel Xeon)."]}